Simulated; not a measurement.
{"title": "Dissociative adsorption, on bare Cu(110): WCl₅ dissociates at its bond to Cl", "sort": "dissociative adsorption", "process": "Steps of this sort occur in chemical vapour and atomic layer deposition. These molecules and this surface are one of many combinations that were calculated for comparison, and need not be a working process.", "equation": "WCl₅ → WCl₄* + Cl*", "notation": "A star marks what is bound to the surface.", "surface": "bare Cu(110)", "molecules": ["WCl₅, tungsten pentachloride"], "series": [{"series": "on several surfaces: WCl₅ dissociates at its bond to Cl", "what_changes": "the surface", "here": "bare Cu(110)"}, {"series": "on bare Cu(110): MCl₅ dissociates at its bond to Cl", "what_changes": "the central atom M", "here": "W"}], "method": {"slab": "The slab was cut from the bulk crystal, with 6 atomic layers. The lowest 2 are held at the bulk's places. The cell has r²SCAN+rVV10's own lattice constants. For this record DFT relaxed all but the 24 held atoms of the slab's 72 (Cu₇₂), in a periodic cell of 10.07 by 10.68 Å at 90° (1.08 nm²) that is 25 Å high.", "dft": "Plane-wave PAW DFT in our DFT code, with a cutoff of 510 eV (around which the plane waves fade out), a 4×4 mesh of k-points shifted from Γ by 0.5 and 0.5 of a step, Gaussian smearing of 0.2 eV and a dipole correction. Each gas is one molecule in a box, at the same cutoff. Structures were converged on r²SCAN+rVV10's own forces, to 0.03 eV/Å unless a doubt says otherwise, by our optimiser, in which a learned potential only chooses the next point. Each energy is then a single point with a search for lower electronic states, magnetic ones included. The values in rev-vdW-DF2 and RPBE are such single points on r²SCAN+rVV10's structures, and not those methods' own minima or saddles. RPBE has no dispersion term, so can put a state that dispersion binds, as it does a large adsorbed molecule, far too high.", "search": "Paths were searched with the potential PET-MAD (PET-MAD-S 1.6, learned from r²SCAN without spin), with D3(BJ) added. From 18 choices of reacting atoms it relaxed 224 poses with the bonds half made, tried to climb from 35 of them to saddles, and drove the bonds from 20 other starts, and found 33 paths, repeats included. The choices were of these sorts: over one Cu atom; with the molecule's W brought to a Cu atom bonded to seven Cu, and its Cl to a Cu atom bonded to seven Cu; with the molecule's W brought to a Cu atom bonded to seven Cu, and its Cl to a Cu atom bonded to eleven Cu; with the molecule's W brought to a Cu atom bonded to eleven Cu, and its Cl to a Cu atom bonded to seven Cu; with the molecule's W brought to a Cu atom bonded to eleven Cu, and its Cl to a Cu atom bonded to eleven Cu; with only the ligand brought to a Cu atom bonded to seven Cu. A second learned potential made 190 further searches for saddles and relaxed 200 poses of the adsorbed gas. 8 of the lowest paths were then tried in DFT. The record gives one that runs downhill from the gas if there is one, and otherwise the lowest, preferring those without side reactions. Each saddle has a negative curvature in DFT, and was followed down on both sides. A lower path, or another reaction altogether, may exist. Any barrier between the gas and the path's start wasn't searched for in DFT.", "zero_point_terms": "They are harmonic, from the vibrations of 8 atoms at and around the reacting bonds, with all the others held. Each is for r²SCAN+rVV10's own states, and needn't suit a method whose value is between others.", "warnings": "The optimiser's points go through the program's interface for dynamics, which can warn of a trajectory's energy whenever the search jumps to an unrelated structure. A real change of electronic state at a given structure shows against its single point, and is then listed as a doubt."}, "known_errors": ["This sort of step missed our check against measurements. Against 10 barriers from the gas to the dissociation of H₂, CH₄ and NH₃ on elemental metals, derived from experiments, r²SCAN+rVV10 was off by 0.34 eV on average (55% of their mean size), and too low in 9. Of 24 differences over 0.3 eV between those cases, r²SCAN+rVV10 had the right sign in 24, and was off by 0.26 eV (35%) on average. Most of the references are for a rigid face, where ours relaxes. That of H₂ on Ru is on the way in from the gas, where ours is a later saddle. No precursor was checked.", "In 97 random steps of this kind, searched with one potential, a second search with twice the tries found a path more than 0.1 eV lower, or one with no barrier, in 16, where barriers averaged 0.9 eV. Three slower ones hadn't ended, and neither search can find a mechanism that wasn't among its routes.", "On our structures, mostly of non-metals, VASP's single points repeated 133 of r²SCAN+rVV10's barriers to 0.008 eV on average (1% of their mean size), and 159 reaction energies to 0.012 eV (1%). A finer k-mesh moved such values by under 0.01 eV on average (under 1%), and by 0.17 eV at most.", "Energies are electronic ones, extrapolated to no smearing, with no zero-point, thermal or entropy terms and no spin–orbit coupling. They hold for this slab and coverage, and the slab's size wasn't varied for this case."], "reacting_bonds": {"site_and_mechanism": "with the molecule's W brought to a Cu atom bonded to seven Cu, and its Cl to a Cu atom bonded to eleven Cu (as the search began, since a pair that it drew together doesn't meet on the path)", "bonds_to_break": ["W73–Cl75"], "pairs_that_the_search_drew_together": ["W73–Cu67", "Cl75–Cu56"]}, "outcome": "One saddle was found on the path.", "values": [{"quantity": "barrier", "definition": "The energy of the saddle less that of the path's start.", "eV": {"r²SCAN+rVV10": 0.17, "rev-vdW-DF2": 0.16, "RPBE": 0.19}, "agreement": "The slab's 2 methods with dispersion span 0.01 eV, or 6% of r²SCAN+rVV10's value.", "zero_point_term_to_add_eV": {"r²SCAN+rVV10": -0.01}}, {"quantity": "saddle's energy from the gas", "definition": "The energy of the saddle less that of the reactants apart. It's negative where the saddle lies below the gas's level.", "eV": {"r²SCAN+rVV10": -4.03, "rev-vdW-DF2": -2.92, "RPBE": -1.1}, "agreement": "The slab's 2 methods with dispersion agree on the sign, and span 1.11 eV, or 28% of r²SCAN+rVV10's value. RPBE, without dispersion, has the same sign as r²SCAN+rVV10.", "zero_point_term_to_add_eV": {"r²SCAN+rVV10": 0.01}}, {"quantity": "reverse barrier", "definition": "The energy of the saddle less that of the path's end.", "eV": {"r²SCAN+rVV10": 0.03, "rev-vdW-DF2": 0.03, "RPBE": 0.02}, "agreement": "The slab's 2 methods with dispersion span 0.00 eV.", "zero_point_term_to_add_eV": {"r²SCAN+rVV10": 0.0}}, {"quantity": "adsorption energy", "definition": "The energy of the path's start less that of the reactants apart. It's negative where the gas binds, before it reacts. Only places near the reacting sites were searched.", "eV": {"r²SCAN+rVV10": -4.2, "rev-vdW-DF2": -3.08, "RPBE": -1.29}, "agreement": "The slab's 2 methods with dispersion agree on the sign, and span 1.12 eV, or 27% of r²SCAN+rVV10's value. RPBE, without dispersion, has the same sign as r²SCAN+rVV10.", "zero_point_term_to_add_eV": {"r²SCAN+rVV10": 0.02}}, {"quantity": "reaction energy", "definition": "The energy of the path's end less that of the reactants apart. It's negative where the step releases energy. The product is the minimum in which this path ends, and may not be the lowest.", "eV": {"r²SCAN+rVV10": -4.05, "rev-vdW-DF2": -2.95, "RPBE": -1.12}, "agreement": "The slab's 2 methods with dispersion agree on the sign, and span 1.10 eV, or 27% of r²SCAN+rVV10's value. RPBE, without dispersion, has the same sign as r²SCAN+rVV10.", "zero_point_term_to_add_eV": {"r²SCAN+rVV10": 0.01}}, {"quantity": "reaction energy to the lowest product found", "definition": "The same equation's energy, to the lowest product of a separate search over sites and conformers, which a learned potential proposed and DFT relaxed. No path to that product was calculated. This case's series take this value. Its route or site, before it relaxed: with the molecule's W brought to a Cu atom bonded to seven Cu, and its Cl to a Cu atom bonded to eleven Cu. In it Cl75 is bonded to Cu65 and Cu68.", "eV": {"r²SCAN+rVV10": -4.92, "rev-vdW-DF2": -3.76, "RPBE": -1.79}, "agreement": "The slab's 2 methods with dispersion agree on the sign, and span 1.16 eV, or 24% of r²SCAN+rVV10's value. RPBE, without dispersion, has the same sign as r²SCAN+rVV10."}], "rate_constants": {"about": "log₁₀ of rates in s⁻¹ over one saddle at one site, by harmonic transition-state theory. Each takes its method's energies, and r²SCAN+rVV10's quantum vibrations of the atoms that the zero-point terms cover, with those under 50 cm⁻¹ raised to that. The spread is that of the methods with dispersion. It isn't the whole error, since tunnelling, other paths, anharmonic motion and the other atoms' entropy are left out. None is given where a barrier is too low for the theory, or from a molecule that the method binds by under 3kT. They haven't been checked against measurements, and aren't rates of growth or etching.", "tables": [{"of": "From the path's start over the saddle. The molecule can desorb instead, so this doesn't rank gases by how readily they react.", "rates": [{"celsius": 100, "log10_per_second": {"r²SCAN+rVV10": 10.4, "rev-vdW-DF2": 10.5, "RPBE": 10.2}, "spread_in_decades": 0.1}, {"celsius": 200, "log10_per_second": {"r²SCAN+rVV10": 10.9, "rev-vdW-DF2": 11.0, "RPBE": 10.7}, "spread_in_decades": 0.1}, {"celsius": 300, "log10_per_second": {"r²SCAN+rVV10": 11.2, "rev-vdW-DF2": 11.3, "RPBE": 11.1}, "spread_in_decades": 0.1}, {"celsius": 400, "log10_per_second": {"r²SCAN+rVV10": 11.4, "rev-vdW-DF2": 11.5, "RPBE": 11.3}, "spread_in_decades": 0.1}]}, {"of": "Backwards from the path's end over the saddle.", "rates": [{"celsius": 100, "log10_per_second": {"r²SCAN+rVV10": null, "rev-vdW-DF2": 11.5, "RPBE": null}}, {"celsius": 200, "log10_per_second": {"r²SCAN+rVV10": null, "rev-vdW-DF2": 11.6, "RPBE": null}}, {"celsius": 300, "log10_per_second": {"r²SCAN+rVV10": null, "rev-vdW-DF2": 11.6, "RPBE": null}}, {"celsius": 400, "log10_per_second": {"r²SCAN+rVV10": null, "rev-vdW-DF2": 11.7, "RPBE": null}}]}]}, "notes": ["In the potential, 1 of the 33 paths that were found reached the product with no saddle."], "states": {"about": "All of these are r²SCAN+rVV10's, unless a key names another method. An atom's number is its place in the cell, and a bonded neighbour is any atom within about 1.3 times the sum of the covalent radii, which at a saddle can be a mere contact. Energies count from the surface before the step, with any arriving gas far away. An imaginary wavenumber is from DFT's curvature along a direction that the optimiser's model gave, so its size is a lower limit. Atoms' moments are Hirshfeld's. Where a molecule has no bound empty level, its LUMO is a state of its box. A d band's centre is taken from 10 eV below the Fermi level to 5 eV above. The dipole is the whole cell's, and is positive where its positive end is on top.", "in_order": [{"state": "the surface before the step", "is": "a minimum", "bonded_neighbours_Å": {"Cu56": "11 Cu at 2.46 to 2.56", "Cu67": "Cu47 2.45, Cu59 2.46, Cu58 2.46, Cu56 2.46, Cu55 2.46, Cu70 2.52, Cu64 2.52"}, "bader_charges_e": {"Cu56": -0.01, "Cu67": 0.0}, "work_function_eV": 4.54, "d_band_centres_from_the_fermi_level_eV": {"Cu56": -2.87, "Cu67": -2.46}, "dipole_e_Å": -0.02}, {"state": "the arriving gas", "is": "a molecule of WCl₅", "lengths_Å": {"W73–Cl75": 2.24}, "bonded_neighbours_Å": {"W73": "Cl78 2.23, Cl77 2.23, Cl75 2.24, Cl76 2.31, Cl74 2.31", "Cl75": "W73 2.24"}, "bader_charges_e": {"W73": 2.25, "Cl75": -0.43}, "moments_muB": {"molecule": 1.0, "W73": 0.74}, "homo_lumo_gap_eV": {"r²SCAN+rVV10": 0.53}}, {"state": "the path's start", "is": "a minimum", "energy_eV": -4.2, "lengths_Å": {"W73–Cl75": 2.54, "W73–Cu67": 2.76, "Cl75–Cu56": 3.69}, "bonded_neighbours_Å": {"Cu56": "11 Cu at 2.46 to 2.53", "Cu67": "Cl75 2.27, Cu47 2.43, Cu58 2.45, Cu59 2.46, Cu56 2.47, Cu55 2.51, Cu64 2.51, Cu70 2.53, W73 2.76", "W73": "Cl77 2.32, Cl78 2.43, Cl76 2.43, Cl75 2.54, Cl74 2.54, Cu69 2.76, Cu67 2.76, Cu58 3.02, Cu72 3.06, Cu70 3.06", "Cl75": "Cu67 2.27, Cu64 2.40, W73 2.54"}, "bader_charges_e": {"Cu56": -0.02, "Cu67": 0.11, "W73": 1.6, "Cl75": -0.55, "sum over the atoms from the gas": -1.11}, "moments_muB": {"cell": 2.42, "Cu56": 0.0, "Cu67": 0.05, "W73": 1.81, "Cl75": 0.06}, "work_function_eV": 5.54, "dipole_e_Å": -0.69, "other_bonds_since_the_reactants": "Cu58–W73, Cu64–Cl75, Cu66–Cl74, Cu67–Cl75, Cu69–W73, Cu69–Cl74, Cu70–W73, Cu70–Cl76 and 2 more formed"}, {"state": "the saddle", "is": "a saddle", "energy_eV": -4.03, "lengths_Å": {"W73–Cl75": 3.19, "W73–Cu67": 2.77, "Cl75–Cu56": 3.56}, "imaginary_wavenumber_per_cm": 36, "bonded_neighbours_Å": {"Cu56": "11 Cu at 2.47 to 2.55", "Cu67": "Cl75 2.24, Cu70 2.45, Cu58 2.45, Cu47 2.51, Cu59 2.52, Cu55 2.54, Cu56 2.55, Cu64 2.56, W73 2.77", "W73": "Cl77 2.29, Cl78 2.39, Cl74 2.41, Cl76 2.63, Cu70 2.70, Cu67 2.77, Cu72 2.83, Cu58 2.88, Cu69 2.94", "Cl75": "Cu67 2.24, Cu64 2.26"}, "bader_charges_e": {"Cu56": -0.01, "Cu67": 0.15, "W73": 1.5, "Cl75": -0.54, "sum over the atoms from the gas": -1.16}, "moments_muB": {"cell": 2.07, "Cu56": 0.0, "Cu67": 0.03, "W73": 1.6, "Cl75": 0.0}, "work_function_eV": 5.34, "dipole_e_Å": -0.57, "other_bonds_since_the_reactants": "Cu58–W73, Cu61–Cl76, Cu64–Cl75, Cu69–W73, Cu69–Cl74, Cu70–W73, Cu70–Cl76, Cu72–W73 and 1 more formed"}, {"state": "the path's end", "is": "a minimum", "energy_eV": -4.05, "lengths_Å": {"W73–Cl75": 3.76, "W73–Cu67": 2.85, "Cl75–Cu56": 3.4}, "bonded_neighbours_Å": {"Cu56": "11 Cu at 2.47 to 2.61", "Cu67": "Cl75 2.28, Cu58 2.45, Cu70 2.47, Cu55 2.57, Cu59 2.58, Cu47 2.59, Cu64 2.59, Cu56 2.61, W73 2.85", "W73": "Cl77 2.27, Cl78 2.40, Cl74 2.42, Cl76 2.56, Cu70 2.62, Cu72 2.79, Cu58 2.84, Cu67 2.85, Cu69 3.07", "Cl75": "Cu64 2.20, Cu67 2.28"}, "bader_charges_e": {"Cu56": 0.01, "Cu67": 0.19, "W73": 1.46, "Cl75": -0.55, "sum over the atoms from the gas": -1.21}, "moments_muB": {"cell": 1.97, "Cu56": 0.0, "Cu67": 0.03, "W73": 1.53, "Cl75": 0.0}, "work_function_eV": 5.2, "dipole_e_Å": -0.49, "other_bonds_since_the_reactants": "Cu58–W73, Cu61–Cl76, Cu63–Cl78, Cu64–Cl75, Cu67–Cl75, Cu69–W73, Cu69–Cl74, Cu70–W73 and 3 more formed"}]}, "structures": {"about": "Positions in Å of the reacting groups and the atoms that hold them, with the vacuum along +z. The slab is periodic in its plane, so two bonded atoms may be printed a cell apart. The minima and saddles are r²SCAN+rVV10's.", "the path's start": "Cu47 2.52 0.01 9.76; Cu55 1.25 -1.78 11.00; Cu56 1.25 1.80 11.02; Cu58 3.76 -1.78 11.11; Cu59 3.78 1.79 11.02; Cu61 7.56 0.00 12.20; Cu63 7.56 -3.56 12.20; Cu64 0.00 0.01 12.28; Cu66 0.00 -3.57 12.28; Cu67 2.51 0.03 12.19; Cu69 2.51 -3.59 12.19; Cu70 5.04 -0.01 12.26; Cu72 5.04 -3.55 12.26; W73 3.34 -1.78 14.10; Cl74 1.46 -3.48 14.19; Cl75 1.45 -0.08 14.19; Cl76 5.07 -0.10 14.47; Cl77 3.07 -1.78 16.41; Cl78 5.07 -3.46 14.47", "the saddle": "Cu47 2.52 0.00 9.79; Cu55 1.25 -1.77 11.01; Cu56 1.26 1.78 11.04; Cu58 3.79 -1.78 11.13; Cu59 3.77 1.79 11.02; Cu61 7.52 0.00 12.28; Cu63 7.57 -3.57 12.21; Cu64 0.00 0.00 12.29; Cu66 0.00 -3.56 12.20; Cu67 2.56 -0.02 12.30; Cu69 2.51 -3.56 12.24; Cu70 5.00 0.04 12.21; Cu72 5.07 -3.60 12.21; W73 3.97 -1.70 13.99; Cl74 2.19 -3.27 14.43; Cl75 1.29 0.04 14.14; Cl76 6.09 -0.16 14.18; Cl77 3.75 -1.01 16.17; Cl78 5.62 -3.39 14.38", "the path's end": "Cu47 2.52 -0.01 9.82; Cu55 1.26 -1.77 11.03; Cu56 1.27 1.77 11.03; Cu58 3.80 -1.76 11.19; Cu59 3.76 1.79 11.04; Cu61 7.54 0.01 12.24; Cu63 7.56 -3.58 12.24; Cu64 -0.03 0.00 12.23; Cu66 0.00 -3.56 12.19; Cu67 2.56 -0.03 12.41; Cu69 2.52 -3.56 12.28; Cu70 5.02 0.09 12.23; Cu72 5.07 -3.65 12.18; W73 4.25 -1.69 13.99; Cl74 2.43 -3.20 14.48; Cl75 1.07 0.33 14.10; Cl76 6.29 -0.16 14.17; Cl77 3.72 -0.67 15.95; Cl78 5.89 -3.41 14.28"}, "run_times": ["search for the step's paths with the learned potential PET-MAD and D3(BJ) (78 atoms): 2,934 s on 16 vCPUs (AMD EPYC).", "first guesses at the step's saddles with the learned potential PET-MAD and D3(BJ) (78 atoms): 442 s on 16 vCPUs (AMD EPYC).", "searches for saddles and their ends with a learned potential, and not DFT, 3 runs (78 atoms): 30 to 114 s each on one shared H100.", "turning groups about their bonds, with no energies: 2 s on 4 vCPUs (Intel Xeon).", "relaxations with a learned potential, and not DFT, 2 runs (78 atoms): 37 to 64 s each on one shared H100.", "checks of the proposed structures with the learned potential PET-MAD and D3(BJ), 2 runs (78 atoms): 21 to 103 s each on 8 vCPUs (AMD EPYC, Intel Xeon).", "r²SCAN+rVV10 relaxation in our DFT code, with the learned potential PET-MAD choosing the steps (72 atoms): 149 s on 16 vCPUs (AMD EPYC).", "r²SCAN+rVV10 single point in our DFT code, with a search for lower electronic states (72 atoms): 811 s on 16 vCPUs (AMD EPYC).", "r²SCAN+rVV10 relaxation of a molecule in our DFT code, with the learned potential PET-MAD choosing the steps (6 atoms): 114 s on 8 vCPUs (AMD EPYC).", "r²SCAN+rVV10 single point of a molecule in our DFT code, with a search for lower electronic states (6 atoms): 55 s on 8 vCPUs (AMD EPYC).", "r²SCAN+rVV10 search for saddles and their ends in our DFT code, with the learned potential PET-MAD choosing the steps (78 atoms): 54,785 s on 32 vCPUs (Intel Xeon).", "r²SCAN+rVV10 single point in our DFT code, with a search for lower electronic states, 11 runs (78 atoms): 375 to 1,534 s each on 32 vCPUs (AMD EPYC, Intel Xeon).", "r²SCAN+rVV10 relaxation in our DFT code, with the learned potential PET-MAD choosing the steps, 8 runs (78 atoms): 326 to 842 s each on 32 vCPUs (AMD EPYC, Intel Xeon).", "search for the lowest product with the learned potential PET-MAD and D3(BJ) (78 atoms): 420 s on 16 vCPUs (AMD EPYC).", "rev-vdW-DF2 single point in our DFT code, with a search for lower electronic states (78 atoms): 237 s on 32 vCPUs (AMD EPYC).", "RPBE single point in our DFT code, with a search for lower electronic states (78 atoms): 663 s on 32 vCPUs (Intel Xeon).", "rev-vdW-DF2 single point of a molecule in our DFT code, with a search for lower electronic states (6 atoms): 60 s on 8 vCPUs (AMD EPYC).", "RPBE single point of a molecule in our DFT code, with a search for lower electronic states (6 atoms): 35 s on 8 vCPUs (AMD EPYC).", "rev-vdW-DF2 single point in our DFT code, with a search for lower electronic states (72 atoms): 458 s on 16 vCPUs (Intel Xeon).", "RPBE single point in our DFT code, with a search for lower electronic states (72 atoms): 594 s on 16 vCPUs (Intel Xeon).", "rev-vdW-DF2 single points on 3 structures in our DFT code, with a search for lower electronic states (78 atoms): 586 s on 32 vCPUs (AMD EPYC).", "RPBE single points on 3 structures in our DFT code, with a search for lower electronic states (78 atoms): 606 s on 32 vCPUs (AMD EPYC).", "r²SCAN+rVV10 force constants by finite differences in our DFT code, 3 runs (78 atoms): 2,201 to 7,733 s each on 32 vCPUs (AMD EPYC, Intel Xeon).", "r²SCAN+rVV10 force constants by finite differences in our DFT code (6 atoms): 316 s on 8 vCPUs (AMD EPYC).", "r²SCAN+rVV10 force constants by finite differences in our DFT code (72 atoms): 951 s on 16 vCPUs (Intel Xeon)."]}